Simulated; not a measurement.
{"formula": "Ag3CoF6", "space_group": "Immm", "property": "electric field gradients and quadrupole couplings", "method": {"name": "r²SCAN+U (U = 2.3 eV on Co)", "program": "dft", "known_error": "In our tests on 74 crystals, none a known magnet or with a U, 83 quadrupole couplings lay typically 10% from the measured ones, but small ones can be far off, and in four salts with nearly degenerate d orbitals Fe's Mössbauer splittings were mostly 1.6 to 3 times too large."}, "notes": ["The gradients are for atoms at rest. Vzz is the tensor's principal value of largest size. A coupling is the size of eQVzz/h, for the isotope's tabulated quadrupole moment Q (Stone, IAEA, INDC(NDS)-0833, 2021). A site's number counts its element's sites in the structure's order.", "The remaining notes are on the crystal's structure and ground state.", "r²SCAN+U puts Cu's and Ag's filled d levels too high, so such a compound's gap is typically 1 to 2 eV too narrow, and can close."], "caution": "Some of these results are doubtful; see the notes after them.", "values": {"sites": {"Ag1": {"Vzz_1e21_V_per_m2": 4.06, "asymmetry": 0.49}, "Ag2": {"Vzz_1e21_V_per_m2": -2.27, "asymmetry": 0.65}, "Co": {"Vzz_1e21_V_per_m2": -0.23, "asymmetry": 0.9, "Vzz_axis": "along b", "isotope": "59Co", "quadrupole_coupling_size_MHz": 2.35, "highest_NQR_line_MHz": 0.461}, "F1": {"Vzz_1e21_V_per_m2": 12.7, "asymmetry": 0.32}, "F2": {"Vzz_1e21_V_per_m2": 12.5, "asymmetry": 0.03}}}, "structure": {"cell": {"a": 5.41, "b": 6.255, "c": 8.271}, "sites": [["Ag", "2a", 0, 0, 0], ["Ag", "4j", 0.5, 0, 0.2797], ["Co", "2c", 0.5, 0.5, 0], ["F", "4i", 0, 0, 0.2776], ["F", "8n", 0.2572, 0.295, 0]], "relaxed_in": "r²SCAN+U (U = 2.3 eV on Co)", "starting_structure": "a calculated one from the Open Quantum Materials Database"}, "ground_state": {"method": "r²SCAN+U", "program": "dft", "energy_above_hull_meV_per_atom": 92, "magnetic_order": "none"}, "notes_on_the_results": {"notes": ["By Löwdin's projections, Co's d orbitals hold 7.10 electrons, and dxy + dx²−y² − (dxz + dyz)/2 − dz² is 0.00, with z along the axis of Vzz. These counts move charge from anions to cations, so they compare only between sites with like neighbours, and to about 0.03 electron. A positive imbalance makes Vzz more positive, but uneven p orbitals, which aren't counted, often outweigh it.", "Where the asymmetry is near 1, Vzz's sign and axis say little.", "The remaining notes are on the crystal's structure and ground state.", "The crystal's relaxation began in space group Fm-3m with 10 atoms in the primitive cell, and didn't keep that symmetry.", "The crystal lies 92 meV per atom above another structure of this formula, one from Alexandria in space group P2_1/c."]}, "run_times": {"this_property": ["r²SCAN+U single point with electric field gradients (10 atoms, 288 k-points): 23 s on 4 vCPUs (Intel Xeon).", "r²SCAN+U single point (10 atoms, 288 k-points): 34 s on 4 vCPUs (Intel Xeon).", "Together these used 3.8 vCPU-minutes."]}}